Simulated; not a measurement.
{"formula": "FeCuSb", "space_group": "C2/m", "property": "band gap", "method": {"name": "HSE06, without phonons or spin–orbit coupling", "program": "dft", "known_error": "In our tests HSE06 closed several narrow gaps, of up to 0.3 eV, and an optical one of 0.75 eV. A zero can also be false where the real crystal has a lower symmetry."}, "notes": ["The run keeps the crystal's symmetry, so it could miss a gap that needs orbitals or charges to order.", "The remaining notes are on the crystal's structure and ground state.", "r²SCAN puts the magnetic metals Cr, Fe and Co too low in energy beside many of their compounds, so one that has been made can seem unstable, most of all where that element is among its competing phases.", "r²SCAN can give a metal moments that are too large, or that the real one lacks, and can choose the wrong order."], "caution": "The crystal's structure or ground state is in some doubt; see the notes after the results.", "values": {"band_gap_eV": 0.0}, "structure": {"cell": {"a": 7.407, "b": 3.97, "c": 7.289, "beta": 112.43}, "sites": [["Fe", "4i", 0.1417, 0, 0.3949], ["Cu", "2a", 0, 0, 0], ["Cu", "2d", 0, 0.5, 0.5], ["Sb", "4i", 0.2475, 0, 0.7867]], "relaxed_in": "r²SCAN", "starting_structure": "a calculated one from the Alexandria database"}, "ground_state": {"method": "r²SCAN", "program": "dft", "energy_above_hull_meV_per_atom": 113, "band_gap_eV": 0.0, "band_gap_with_spin_orbit_eV": 0.0, "magnetic_order": "antiferromagnetic"}, "notes_on_the_results": {"notes": ["The remaining notes are on the crystal's structure and ground state.", "The crystal's relaxation began in space group R-3m with 6 atoms in the primitive cell, and didn't keep that symmetry.", "Against the structure on which the magnetic orders were first compared, the lowest one's relaxation strains the crystal by up to 4.9% and shifts atoms by up to 0.11 Å."]}, "run_times": {"this_property": ["HSE06 single point with band energies (12 atoms, 80 k-points, bands at 7 k-points, spin-polarised): 3.1 min on 16 vCPUs (Intel Xeon).", "HSE06 single point (12 atoms, 80 k-points, spin-polarised): 2.6 min on 16 vCPUs (Intel Xeon).", "Together these used 92 vCPU-minutes."]}}